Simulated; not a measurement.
{"property": "hyperfine couplings of a paramagnetic defect, as ESR and ENDOR would see them", "host": "4H-SiC", "formula": "SiC", "defect": "a vacancy of Si next to an interstitial O", "symbol": "v_Si–O_i", "charge": 1, "spin_S": "1/2", "lies_on": "the hexagonal site of Si", "method": "Every coupling is calculated by DFT, and not measured, in the plane-wave PAW program VASP 6.6.1 (a patched build), with the tensors as in Szász, Hornos, Marsman and Gali (Phys. Rev. B 88, 075202). Each is under its method's name: the screened hybrid HSE06; DD-PBE0, an unscreened hybrid with a share of 1/ε∞ = 0.151 of exact exchange (with ε∞ from r²SCAN in our DFT code); the meta-GGA r²SCAN; or the GGA PBEsol. With less exact exchange a trapped carrier tends to spread further. The cell has 160 sites, on r²SCAN's lattice from our DFT code, with the Γ point alone, a cutoff of 400 eV and the PAW files C, O and Si_GW. The starting structure and the spin came from an earlier search over sites, shapes and spins, in r²SCAN and HSE06 in our DFT code. HSE06 relaxed it at that spin, aiming at forces under 0.05 eV/Å. Each method was then made self-consistent at that one structure and spin, from HSE06's orbitals. To show the one k-point's error, which is probably smaller in the hybrids, PBEsol was also run on a 2×2×2 Monkhorst–Pack mesh. The contact term includes VASP's perturbative term for the core's polarisation at C and O, which VASP finds with a GGA's potential in every method. It leaves out the frozen core's polarisation at Si. The calculation is scalar-relativistic, with no spin–orbit coupling, and so has no g shift and no orbital term. It has no vibrations either. Nuclear spins, moments and abundances are from EasySpin's table, after Stone (IAEA INDC(NDS)-0658 and 0650).", "lab_check": "For nuclei other than transition-metal guests' own, the method passed its check against 73 measured couplings of 45 centres: HSE06's median error in a coupling's size was 7%, with 65 within 30%. DD-PBE0's was 7%, r²SCAN's 10% and PBEsol's 19%. HSE06's median error in 16 measured quadrupole couplings' sizes was 8%, and 58 of 71 centres had the point group of their source's model. Signs weren't checked, and many of the measured values were read from abstracts or from others' tables. Another 8 measured centres have no finished calculation.", "known_error": "In tests in HSE06 on a few centres, the largest coupling of the atom with the most spin changed by up to 7% in a cell twice as large (5 centres, in SiC, AlN, Si₃N₄ and HfO₂), by up to 3% with a higher cutoff and finer grids (9 centres), and by under 1% when relaxed further (10). In the first two of those tests, weaker couplings changed by up to 11% and 6%. All of those were at the Γ point. For five more centres in smaller cells of InGaZnO₄, In₂O₃ and ZnO, three of them at a mean-value point, the higher cutoff and finer grids changed none by over 4%. In narrower gaps the spin reaches further, and the errors are larger: for Se⁺ in Si, in PBEsol, 512 sites on a mesh changed the nearest Si's coupling by about 20%, and a weaker one by over a factor of two. Each PAW file was tested on a few small radicals or free ions, against all-electron X2C in PySCF in the same functional, with the coupling's operator by our own code. Each isotope below has VASP's error in a for the worst test with s-like spin, and for the worst with pure p or d spin, whose a comes from polarisation alone, where there was such a test. Those errors are percentages of the all-electron HSE06 value, and a positive one lies on the side away from zero. With p or d spin, much of r²SCAN's and PBEsol's difference from HSE06 in a is this error in the core's treatment, so b and the atoms' spins compare the functionals more fairly. The field gradients weren't tested in that way. Quadrupole couplings of B, Zn, Ga, Ge and In may be somewhat off. Searching 61 defects again, with three times the random moves, found a lower state at 7 of their 183 stable charges (4%).", "definitions": "Couplings are for H = S·A·I, with the state's whole spin S, and include the sign of the isotope's magnetic moment. The isotropic part a is the contact term. The axial part b is half of the dipolar principal value of largest size, so an axial tensor has a + 2b along its axis and a − b across it. At g = 2, 28.0 MHz splits a line by 1 mT. Vzz is the electric field gradient's principal value of largest size, and η is |Vxx − Vyy|/|Vzz|. In the methods other than HSE06, b and Vzz are from the principal values whose axes lie nearest to HSE06's. An atom's spin is the net spin, in electrons, of all the space that is nearer to it than to any other atom, so a vacancy's is shared among its neighbours. The parts by angular momentum are those within its PAW sphere, which misses much of a diffuse orbital and can take in some of a neighbour's. Places are in Å from the defect's middle. They and the axes are in the Cartesian frame of the primitive cell below. A small v is a vacancy.", "notes": ["The search met a lower state, at this charge or another, in which the host had rearranged further or another defect had formed. That state wasn't taken as a start."], "structure_in_HSE06": {"in_words": "One O lies 0.42 Å from a 4-fold site of Si, with 3 C at 1.65 to 1.66 Å.", "atoms_as_element_x_y_z_spin": ["O 0.00 0.00 0.00 0.04", "C -1.41 0.52 -0.68 0.01", "C 1.41 0.52 -0.68 0.01", "C 0.00 -0.30 1.63 0.01", "C 0.00 -2.46 -0.86 0.71"]}, "spin_on_all_atoms_by_element": {"HSE06": {"C": 0.9, "O": 0.04, "Si": 0.06}, "DD-PBE0": {"C": 0.89, "O": 0.04, "Si": 0.07}, "r²SCAN": {"C": 0.91, "O": 0.04, "Si": 0.05}, "PBEsol": {"C": 0.86, "O": 0.05, "Si": 0.09}, "PBEsol on the mesh": {"C": 0.86, "O": 0.05, "Si": 0.09}}, "isotopes": {"¹⁷O": {"I": "5/2", "γ/2π_MHz/T": -5.774, "Q_barn": -0.0256, "natural_abundance_percent": 0.038, "tests_on_radicals": {"with s-like spin": {"all_electron_a_in_HSE06_MHz": -275, "VASP's_error_percent": {"HSE06": 3, "r²SCAN": 15, "PBEsol": 6}}, "with pure p spin": {"all_electron_a_in_HSE06_MHz": -58.8, "VASP's_error_percent": {"HSE06": 5, "r²SCAN": 69, "PBEsol": 19}}, "VASP's_error_in_b_in_HSE06_percent": 2}}, "¹³C": {"I": "1/2", "γ/2π_MHz/T": 10.708, "natural_abundance_percent": 1.07, "tests_on_radicals": {"with s-like spin": {"all_electron_a_in_HSE06_MHz": 288, "VASP's_error_percent": {"HSE06": 1, "r²SCAN": 9, "PBEsol": 5}}, "with pure p spin": {"all_electron_a_in_HSE06_MHz": 83.2, "VASP's_error_percent": {"HSE06": 5, "r²SCAN": 40, "PBEsol": 19}}, "VASP's_error_in_b_in_HSE06_percent": 3}}, "²⁹Si": {"I": "1/2", "γ/2π_MHz/T": -8.465, "natural_abundance_percent": 4.6832, "tests_on_radicals": {"with s-like spin": {"all_electron_a_in_HSE06_MHz": -416, "VASP's_error_percent": {"HSE06": 1, "r²SCAN": -5, "PBEsol": 2}}, "with pure p spin": {"all_electron_a_in_HSE06_MHz": -145, "VASP's_error_percent": {"HSE06": 3, "r²SCAN": -15, "PBEsol": 8}}, "VASP's_error_in_b_in_HSE06_percent": -1}}}, "about_the_shells": "No symmetry was imposed on the runs. The approximate point group has those of the crystal's operations that keep the nearby atoms within 0.07 Å (0.2 Å in a flexible network, if its bonds match), and the main spins and their couplings within 15%, in HSE06 or on a mesh if one was run. Spins and tensors are averaged over it, since the supercell and its k-point often have less symmetry than the defect. Where they split like nuclei by more than that, the group found is too low. A shell is the nuclei of one element that lie about as far from the defect's middle and whose principal values match within about 5% of the largest, by symmetry or by chance. Its values are their mean, and its place, neighbours and axis are those of one of them. Only the defect's own atoms, those with the most spin and the most strongly coupled are given, and none that lies nearly as close to the defect's image in the next cell. The values are for one frozen structure, whose spin can be gathered on fewer atoms than ESR finds. A real centre that hops or tunnels between like distortions shows their average, and one on another of the host's sites may differ.", "approximate_point_group": "Cs", "shells": [{"nucleus": "¹⁷O", "count": 1, "role": "the defect's own", "place_Å": "0.00 0.00 0.00", "from_the_nearest_atom_with_the_most_spin_Å": 2.6, "neighbours": "3 C at 1.65 to 1.66 Å", "spin_on_each_atom": {"HSE06": 0.042, "DD-PBE0": 0.043, "r²SCAN": 0.043, "PBEsol": 0.046, "PBEsol on the mesh": 0.051}, "spin_in_its_sphere_in_HSE06": {"s": 0.008, "p": 0.016}, "isotropic_a_MHz": {"HSE06": -79.2, "DD-PBE0": -88.6, "r²SCAN": -93.0, "PBEsol": -123, "PBEsol on the mesh": -113}, "core's_part_of_a_in_HSE06_MHz": 1.5, "axial_b_MHz": {"HSE06": -3.77, "DD-PBE0": -3.72, "r²SCAN": -3.94, "PBEsol": -3.34, "PBEsol on the mesh": -4.37}, "principal_values_in_HSE06_MHz": [-86.7, -75.4, -75.4], "axis_of_b_in_HSE06": "0.00 0.93 0.38", "quadrupole_coupling_eQVzz/h_MHz": {"HSE06": 14.8, "DD-PBE0": 14.6, "r²SCAN": 14.6, "PBEsol": 13.8, "PBEsol on the mesh": 13.7}, "η_in_HSE06": 0.0}, {"nucleus": "¹³C", "count": 1, "role": "the one with the most spin in HSE06", "place_Å": "0.00 -2.46 -0.86", "neighbours": "3 Si at 1.84 Å", "spin_on_each_atom": {"HSE06": 0.713, "DD-PBE0": 0.687, "r²SCAN": 0.7, "PBEsol": 0.601, "PBEsol on the mesh": 0.608}, "spin_in_its_sphere_in_HSE06": {"s": 0.026, "p": 0.357}, "isotropic_a_MHz": {"HSE06": 95.1, "DD-PBE0": 86.5, "r²SCAN": 146, "PBEsol": 69.8, "PBEsol on the mesh": 70.6}, "core's_part_of_a_in_HSE06_MHz": -72.4, "axial_b_MHz": {"HSE06": 63.1, "DD-PBE0": 61.5, "r²SCAN": 63.6, "PBEsol": 53.3, "PBEsol on the mesh": 54.0}, "principal_values_in_HSE06_MHz": [221, 32.1, 32.0], "axis_of_b_in_HSE06": "0.00 0.94 0.33"}, {"nucleus": "²⁹Si", "count": 3, "place_Å": "-1.57 -3.11 -0.14", "from_the_nearest_atom_with_the_most_spin_Å": 1.84, "neighbours": "4 C at 1.84 to 1.89 Å", "spin_on_each_atom": {"HSE06": 0.011, "DD-PBE0": 0.012, "r²SCAN": 0.007, "PBEsol": 0.014, "PBEsol on the mesh": 0.014}, "spin_in_its_sphere_in_HSE06": {"s": -0.004, "p": -0.009, "d": 0.012}, "isotropic_a_MHz": {"HSE06": 31.9, "DD-PBE0": 29.0, "r²SCAN": 31.9, "PBEsol": 22.8, "PBEsol on the mesh": 23.2}, "axial_b_MHz": {"HSE06": 0.74, "DD-PBE0": 0.61, "r²SCAN": 0.64, "PBEsol": 0.23, "PBEsol on the mesh": 0.2}, "principal_values_in_HSE06_MHz": [33.4, 31.3, 31.0], "axis_of_b_in_HSE06": "0.28 0.95 0.12"}, {"nucleus": "¹³C", "count": 2, "place_Å": "-1.56 -4.88 -0.77", "from_the_nearest_atom_with_the_most_spin_Å": 2.88, "neighbours": "4 Si at 1.88 to 1.89 Å", "spin_on_each_atom": {"HSE06": 0.039, "DD-PBE0": 0.04, "r²SCAN": 0.04, "PBEsol": 0.044, "PBEsol on the mesh": 0.046}, "spin_in_its_sphere_in_HSE06": {"s": 0.003, "p": 0.021}, "isotropic_a_MHz": {"HSE06": 19.4, "DD-PBE0": 18.6, "r²SCAN": 21.6, "PBEsol": 16.6, "PBEsol on the mesh": 15.7}, "core's_part_of_a_in_HSE06_MHz": -3.97, "axial_b_MHz": {"HSE06": 4.15, "DD-PBE0": 4.27, "r²SCAN": 4.36, "PBEsol": 4.54, "PBEsol on the mesh": 4.79}, "principal_values_in_HSE06_MHz": [27.7, 15.4, 15.2], "axis_of_b_in_HSE06": "0.30 0.94 0.15"}, {"nucleus": "¹³C", "count": 1, "place_Å": "0.00 -3.99 -3.30", "from_the_nearest_atom_with_the_most_spin_Å": 2.89, "neighbours": "4 Si at 1.88 to 1.89 Å", "spin_on_each_atom": {"HSE06": 0.039, "DD-PBE0": 0.041, "r²SCAN": 0.041, "PBEsol": 0.046, "PBEsol on the mesh": 0.044}, "spin_in_its_sphere_in_HSE06": {"s": 0.003, "p": 0.022}, "isotropic_a_MHz": {"HSE06": 15.7, "DD-PBE0": 14.6, "r²SCAN": 17.9, "PBEsol": 11.8, "PBEsol on the mesh": 12.1}, "core's_part_of_a_in_HSE06_MHz": -4.25, "axial_b_MHz": {"HSE06": 4.31, "DD-PBE0": 4.5, "r²SCAN": 4.63, "PBEsol": 4.95, "PBEsol on the mesh": 4.7}, "principal_values_in_HSE06_MHz": [24.3, 11.5, 11.3], "axis_of_b_in_HSE06": "0.00 0.75 0.66"}, {"nucleus": "²⁹Si", "count": 2, "place_Å": "3.09 -5.74 -0.13", "from_the_nearest_atom_with_the_most_spin_Å": 4.57, "neighbours": "4 C at 1.87 to 1.90 Å", "spin_on_each_atom": {"HSE06": 0.007, "DD-PBE0": 0.007, "r²SCAN": 0.008, "PBEsol": 0.008, "PBEsol on the mesh": 0.008}, "spin_in_its_sphere_in_HSE06": {"s": 0.001, "p": 0.003, "d": 0.001}, "isotropic_a_MHz": {"r²SCAN": -10.7, "PBEsol": -10.6, "PBEsol on the mesh": -8.02}, "axial_b_MHz": {"HSE06": -1.29, "DD-PBE0": -1.31, "r²SCAN": -1.35, "PBEsol": -1.3, "PBEsol on the mesh": -1.39}, "principal_values_in_HSE06_MHz": [-11.9, -8.17, -7.99], "axis_of_b_in_HSE06": "0.83 -0.35 0.44"}, {"nucleus": "²⁹Si", "count": 1, "place_Å": "0.00 -3.97 -5.19", "from_the_nearest_atom_with_the_most_spin_Å": 4.59, "neighbours": "4 C at 1.88 to 1.89 Å", "spin_on_each_atom": {"HSE06": 0.006, "DD-PBE0": 0.007, "r²SCAN": 0.007, "PBEsol": 0.007, "PBEsol on the mesh": 0.007}, "spin_in_its_sphere_in_HSE06": {"s": 0.001, "p": 0.003, "d": 0.001}, "isotropic_a_MHz": {"HSE06": -6.1, "DD-PBE0": -6.12, "r²SCAN": -6.88, "PBEsol": -5.74, "PBEsol on the mesh": -6.85}, "axial_b_MHz": {"HSE06": -1.28, "DD-PBE0": -1.33, "r²SCAN": -1.37, "PBEsol": -1.38, "PBEsol on the mesh": -1.36}, "principal_values_in_HSE06_MHz": [-8.66, -4.89, -4.76], "axis_of_b_in_HSE06": "0.00 -0.10 1.00"}, {"nucleus": "²⁹Si", "count": 1, "place_Å": "0.00 -2.17 2.28", "from_the_nearest_atom_with_the_most_spin_Å": 3.15, "neighbours": "4 C at 1.87 to 1.98 Å", "spin_on_each_atom": {"HSE06": 0.002, "DD-PBE0": 0.002, "r²SCAN": 0.001, "PBEsol": 0.003, "PBEsol on the mesh": 0.003}, "isotropic_a_MHz": {"HSE06": 2.63, "DD-PBE0": 2.63, "r²SCAN": 2.88, "PBEsol": 2.65, "PBEsol on the mesh": 3.0}, "axial_b_MHz": {"HSE06": -0.45, "DD-PBE0": -0.43, "r²SCAN": -0.44, "PBEsol": -0.39, "PBEsol on the mesh": -0.45}, "principal_values_in_HSE06_MHz": [3.11, 3.04, 1.74], "axis_of_b_in_HSE06": "0.00 0.03 1.00"}], "agreement_between_methods": {"about": "Each is against HSE06. The overlap is 1 − Σ|s − s′|/Σ(|s| + |s′|) over all atoms, and is 1 where their spins are the same. The counts and the mean are over the shells above that have a principal value of 5 MHz or more in HSE06, and the mean is of the changes' sizes, in the principal value whose axis lies nearest to that of HSE06's largest.", "DD-PBE0": {"overlap_of_the_atoms'_spins": 0.97, "shells_with_the_same_sign_of_a": "7 of 7", "same_strongest_shell": true, "mean_change_in_the_largest_principal_value_percent": 5}, "r²SCAN": {"overlap_of_the_atoms'_spins": 0.97, "shells_with_the_same_sign_of_a": "7 of 7", "same_strongest_shell": true, "mean_change_in_the_largest_principal_value_percent": 12}, "PBEsol": {"overlap_of_the_atoms'_spins": 0.89, "shells_with_the_same_sign_of_a": "7 of 7", "same_strongest_shell": true, "mean_change_in_the_largest_principal_value_percent": 19}}, "host_crystal": {"space_group": "P6_3mc", "primitive_cell_Å": ["3.0779 0.0000 0.0000", "-1.5390 2.6655 0.0000", "0.0000 0.0000 10.0772"], "supercell_matrix": [[0, 4, 0], [2, -1, -1], [-5, -2, 0]], "nearest_image_Å": 12.3}, "run_times": ["a rough start in PBEsol or PBEsol+U, an HSE06 relaxation, and the couplings in HSE06 and then in the three other methods, and in PBEsol on a mesh, in VASP (160 atoms): 3,910 s on 16 vCPUs (AMD EPYC)."]}